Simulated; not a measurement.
{"formula": "Zr4CuGe", "space_group": "I422", "property": "optical response and colour of a metal", "method": {"name": "r²SCAN", "program": "dft", "known_error": "In our tests on 21 metals, its reflectance near 633 nm missed the measured one by 4 percentage points in the median, but by 19 to 28 in copper, TiN and AuAl₂, and in an earlier test by 38 in VN."}, "notes": ["The spectrum is that of independent particles, without local fields or spin–orbit coupling. The free electrons' damping isn't calculated, but taken as 0.1 eV. The transitions between bands are smeared by 0.1 eV, and their lifetimes, which would smooth peaks and dips, are left out.", "A reflectance is a flat surface's at normal incidence, and the colour is that of its mirror reflection in daylight. They and ε are means over polarisations. The film is free-standing and has that mean ε, and the sunlight is AM1.5G. The sphere is far smaller than the wavelength, and a value for a range is a mean over photon energy.", "The lowest plasmon is taken as the first energy at which ε₁ rises through zero with an ε₂ under 2, or under 5 if that zero is sharp. The strongest peak of energy loss can lie far higher. Over 8 eV ε₁ often grazes zero, so the plasmon can be many eV wide, and another zero could have counted. Its energy hasn't been tested against measurement."], "structure": {"cell": {"a": 6.588, "c": 5.432}, "sites": [["Zr", "8j", 0.1566, 0.6566, 0.25], ["Cu", "2a", 0, 0, 0], ["Ge", "2b", 0, 0, 0.5]], "relaxed_in": "r²SCAN", "starting_structure": "a calculated one from the Alexandria database"}, "values": {"unscreened_plasma_energy_of_free_electrons_eV": 3.09, "least_unscreened_plasma_energy_over_polarisations_eV": 2.68, "polarisation_of_plasmon_and_onset": "along c", "lowest_plasmon_eV": 16.67, "interband_onset_eV": null, "reflectance_percent": {"450 nm": 50, "550 nm": 51, "633 nm": 54, "650 nm": 55}, "permittivity_at_633_nm": {"ε1": -2.8, "ε2": 16}, "interband_ε2": {"0.5 eV": 79, "0.75 eV": 51, "1 eV": 39, "1.25 eV": 30, "1.5 eV": 24, "2 eV": 16, "3 eV": 12, "5 eV": 8.6}, "plasmonic_quality_−ε1/ε2_at_633_nm": 0.17, "colour_CIELAB": {"L*": 77, "a*": 2, "b*": 2, "C*": 3}, "sunlight_absorbed_by_an_opaque_piece_percent": 41, "daylight_through_a_10_nm_film_percent": 29, "width_of_hyperbolic_range_eV": 0.0, "absorption_of_a_small_sphere_in_water_um2_per_um3": {"400 to 700 nm": 18, "700 to 1350 nm": 5.4}, "mean_interband_ε2_from_800_to_2500_nm": 42}, "ground_state": {"method": "r²SCAN", "program": "dft", "energy_above_hull_meV_per_atom": 28, "magnetic_order": "none"}, "notes_on_the_results": {"notes": ["The free electrons' plasma energy is 3.09 eV (2.7 across c and 3.8 along c). The plasmon is given for light polarised along c, where the crystal conducts best. That polarisation's ε₁ first rises through zero at 3.16 eV, but with an ε₂ of 8.5 that is too damped to count as a plasmon. The lowest zero that is sharp, or has little loss, is the plasmon at 16.67 eV.", "Up to 8 eV, the mean ε₂ of the transitions between bands has a local peak of 9.9 at 5.4 eV. For light polarised along c, the ε₂ of the transitions between bands is already over 1 at 0.3 eV, the lowest energy that is looked at, so no onset is given. A clear window, in which it stays under 1 just above the plasmon, is looked for only where the plasmon lies under 5 eV.", "At 633 nm, depending on the polarisation, it reflects 51% across c and 61% along c, a contrast of 10 points.", "The absorption of a small sphere of it in water has no strong, clear peak between 0.5 and 5 eV, but rises to 48 μm² per μm³ by 5 eV. The sphere's plasmon needs ε₁ near −3.5 and a small ε₂.", "From 3.77 eV to 4.64 eV, ε₁ is negative for one polarisation and positive for another, and that is the widest of several such stretches. But to count as hyperbolic it has to be larger in size than ε₂ in both, and no such range is 0.05 eV wide. Within that stretch it comes nearest at 4.44 eV, where ε is −0.89 + 8.5i across c and 1.1 + 8.5i along c."]}, "run_times": {"this_property": ["r²SCAN single point with independent-particle optics (6 atoms, 8×8×8 k-mesh, 97 bands, k·p interpolation between the k-points): 59 s on 4 vCPUs (AMD EPYC)."]}}